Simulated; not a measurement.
{"formula": "Y4OsBr4", "space_group": "C2/c", "property": "lattice thermal conductivity", "of": {"temperature_K": 300}, "method": {"name": "the phonons' Boltzmann equation with three-phonon, four-phonon and isotope scattering, and wave-like tunnelling between branches, on forces from r²SCAN+rVV10", "program": "The DFT code, phono3py 4.13 and FourPhonon 1.3, with our own scripts for the force constants", "known_error": "In our test of r²SCAN near 300 K on 44 crystals that are bonded in three dimensions, it lay typically 13% above single crystals' measured values and 50% above polycrystals', and one in ten was off by a factor of 2."}, "notes": ["The crystal is taken as perfectly ordered, and any mixing of its elements on one kind of site, as in a solid solution, would usually lower the conductivity, and greatly if their masses differ widely.", "The conductivity is a mean over directions, for the perfect lattice as it is at 0 K, whether or not that survives to this temperature.", "The force constants were fitted to the forces in 78 randomly displaced supercells, with Born charges found by perturbation theory with r²SCAN.", "The strongest bonds set the cubic forces' share, which says little of a loosely held atom.", "The carriers' medians are weighted by the heat that each mode carries, and that of the free path needn't be the product of the other two. These medians follow whichever modes still carry the heat, so more scattering can raise them.", "The carriers' speed along a direction is only its part that way, and the figures that name no direction are of the mean.", "Branches are counted from the lowest at each wavevector.", "The phonons' mesh has 350 wavevectors, and a listed mode's share of the heat is that of all its equivalent wavevectors together. The modes nearest Γ also stand for the longer waves that the mesh misses, so their shares, and those of the lowest frequencies, depend on the mesh.", "Tunnelling between branches is in the conductivity, and is left out of the shares of the heat and of the medians.", "An element's sites are numbered in the order in which the structure lists them.", "Wavevectors q are in the reciprocal axes of the conventional cell.", "The values leave out spin–orbit coupling.", "The remaining notes are on the crystal's structure and ground state.", "With spin–orbit coupling a gap in r²SCAN+rVV10 is usually too narrow, so it needn't be nearer the real one than the gap without."], "caution": "The crystal's structure or ground state is in some doubt; see the notes after the results.", "values": {"conductivity_W_per_m_K": 1.7, "conductivity_by_axis_W_per_m_K": {"a": 1.2, "b": 1.2, "c": 2.8}, "isotopically_pure_conductivity_W_per_m_K": 1.7, "conductivity_in_100_nm_grains_W_per_m_K": 1.3, "conductivity_by_axis_within_one_100_nm_grain_W_per_m_K": {"a": 0.86, "b": 0.85, "c": 2.1}, "frequency_below_which_heat_is_carried_in_100_nm_grains_cm-1": {"50%": 41, "90%": 117}, "percent_of_heat_by_the_lowest_three_branches_in_100_nm_grains": 64, "lattice_thermal_diffusivity_mm2_per_s": 1.2, "isochoric_heat_capacity_MJ_per_m3_K": 1.41, "heat_carriers": {"median_free_path_nm": 25, "median_speed_km_per_s": 1.9, "median_lifetime_ps": 12, "percent_of_heat_capacity_that_carries_half_the_heat": 0.94}, "heat_carriers_along_the_best_direction": {"median_speed_km_per_s": 1.6, "median_lifetime_ps": 9.3, "percent_of_heat_capacity_that_carries_half_the_heat": 0.94}, "heat_carriers_along_the_worst_direction": {"median_speed_km_per_s": 1.4, "median_lifetime_ps": 15, "percent_of_heat_capacity_that_carries_half_the_heat": 0.31}, "frequency_below_which_heat_is_carried_cm-1": {"50%": 33, "90%": 105}, "percent_of_heat_by_frequency_cm-1": {"0 to 20": 24, "20 to 40": 37, "40 to 60": 17, "60 to 80": 7, "80 to 100": 4, "100 to 120": 4, "120 to 140": 2, "over 140": 4}, "percent_of_heat_by_branch": {"1": 26, "2": 21, "3": 26, "4": 6, "5": 2, "6": 2, "7 to 54": 17}, "modes_that_carry_the_most_heat": [{"branch": 3, "at": "q = (0, 0, 1/7)", "equivalent_wavevectors": 2, "frequency_cm-1": 30, "speed_km_per_s": 3.9, "lifetime_ps": 41, "percent_of_heat": 4.5}, {"branch": 3, "at": "q = (0, 1/5, 1/7)", "equivalent_wavevectors": 4, "frequency_cm-1": 33, "speed_km_per_s": 3.7, "lifetime_ps": 20, "percent_of_heat": 2.9}, {"branch": 3, "at": "q = (1/5, 0, 0)", "equivalent_wavevectors": 2, "frequency_cm-1": 16, "speed_km_per_s": 3.0, "lifetime_ps": 54, "percent_of_heat": 2.3}, {"branch": 3, "at": "q = (0, 1/5, 0)", "equivalent_wavevectors": 2, "frequency_cm-1": 17, "speed_km_per_s": 3.1, "lifetime_ps": 50, "percent_of_heat": 2.2}, {"branch": 3, "at": "q = (1/5, 0, −1/7)", "equivalent_wavevectors": 2, "frequency_cm-1": 34, "speed_km_per_s": 3.8, "lifetime_ps": 22, "percent_of_heat": 1.7}, {"branch": 1, "at": "q = (0, 1/5, 1/7)", "equivalent_wavevectors": 4, "frequency_cm-1": 18, "speed_km_per_s": 2.0, "lifetime_ps": 35, "percent_of_heat": 1.6}, {"branch": 1, "at": "q = (1/5, 0, 0)", "equivalent_wavevectors": 2, "frequency_cm-1": 10, "speed_km_per_s": 2.0, "lifetime_ps": 82, "percent_of_heat": 1.5}, {"branch": 3, "at": "q = (1/5, 1/5, 0)", "equivalent_wavevectors": 4, "frequency_cm-1": 27, "speed_km_per_s": 3.3, "lifetime_ps": 15, "percent_of_heat": 1.5}], "heat_capacity_weighted_anharmonic_linewidth_percent_of_frequency": 1.8, "cubic_forces_at_classical_thermal_displacements_percent_of_harmonic": 15, "four_phonon_percent_of_heat_carrying_phonons_scattering": 5, "tunnelling_percent_of_conductivity": 10}, "structure": {"cell": {"a": 12.519, "b": 12.398, "c": 6.568, "beta": 90.88}, "sites": [["Y", "8f", 0.0764, 0.1763, 0.4899], ["Y", "8f", 0.1751, 0.0763, 0.0101], ["Os", "4e", 0, 0.9945, 0.25], ["Br", "8f", 0.1184, 0.3045, 0.0947], ["Br", "8f", 0.1933, 0.388, 0.5964]], "relaxed_in": "r²SCAN+rVV10", "starting_structure": "a calculated one from the Materials Project"}, "ground_state": {"method": "r²SCAN+rVV10", "program": "dft", "energy_above_hull_meV_per_atom": 0, "magnetic_order": "none"}, "notes_on_the_results": {"notes": ["The conductivity would be 5% higher without four-phonon scattering, and unchanged in the relaxation-time approximation.", "Our own correction for the longest sound waves, which phono3py's mesh samples poorly, gives 13% of the conductivity.", "The grains' walls are taken to scatter every phonon. The conductivity in grains includes 0.17 W/(m K) of tunnelling, which was calculated again with the walls' scattering added to the modes' widths. The values by axis within one grain include tunnelling.", "Tunnelling isn't calculated again for the mean values without four-phonon scattering and with one isotope of each element, but is held at 0.17 W/(m K).", "By the fitted force constants, the lowest optical mode at Γ is 52 cm⁻¹, with 58% of its kinetic energy on Br (31% on Br1 and 27% on Br2) and 41% on Y (22% on Y1 and 19% on Y2); and the lowest mode of the waves that double the cell, at q = (1/2, 1/2, 0), is 21 cm⁻¹, with 44% of its kinetic energy on Y (22% on Y1 and 22% on Y2), 31% on Br (16% on Br2 and 15% on Br1) and 25% on Os. Under 40 cm⁻¹ the fit can be off by tens of cm⁻¹, and can hide a weak instability. A mode can be low because its atoms are heavy, so these shares needn't show which atom is held most loosely.", "A separate calculation of its harmonic spectrum, by frozen waves, found no imaginary mode at its own wavevectors.", "The remaining notes are on the crystal's structure and ground state.", "At its size, the gap in r²SCAN+rVV10 is typically 20 to 40% too narrow, by our tests, and can be under half the real one."]}, "run_times": {"this_property": ["Drawing of randomly displaced supercells: 2 s on 4 vCPUs (AMD EPYC).", "r²SCAN+rVV10 single point, 82 runs: from 11 s (72 atoms, 4 k-points) to 1.8 min (90 atoms, 9 k-points) on 16 vCPUs, summing to 47 min.", "r²SCAN DFPT permittivity and Born charges with their ground state (18 atoms, 48 k-points, further k-points of its own for the field's response): 2.6 min on 16 vCPUs (Intel Xeon).", "phono3py and FourPhonon, phonon Boltzmann transport with three-phonon scattering and randomly sampled four-phonon processes, after a fit of force constants to given forces (18 atoms, 350 three-phonon q-points): 5.0 min on 16 vCPUs (AMD EPYC).", "Together these used 15 vCPU-hours."]}}